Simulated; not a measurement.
{"property": "adsorption energy", "adsorbate": "O2", "adsorbate_name": "oxygen", "adsorbate_formula": "O2", "surface": "bare Ni(100)", "series": ["Adsorption of oxidants on bare Ni(100), changing the oxidant"], "definition": "The energy of the slab with one adsorbate, less those of the relaxed clean slab and the free adsorbate, so that a negative one means binding. It has no zero-point, thermal or spin–orbit term.", "method": "Plane-wave PAW DFT, with a dipole correction and Gaussian smearing of 0.2 eV, extrapolated to none. r²SCAN+rVV10 relaxed the slabs at a cutoff of 570 eV with a shifted 2×2 mesh, and their energies are single points with a Γ-centred 3×3 mesh. rev-vdW-DF2, vdW-DF2 and RPBE each relaxed the lowest structure and its references again, with no search of its own (so a looser form may be lower in it) and with the slab scaled to its own lattice, at 510 eV (570 for vdW-DF2). The free adsorbate is in a box, at Γ with 0.01 eV of smearing. The DFT code's cutoffs are the middle of a smooth edge, and its single points have its search for lower electronic states. Its runs with the adsorbate are spin-polarised, with a free moment.", "slab": "The slab was cut from the bulk crystal, with 4 atomic layers. The lowest 2 are held at the bulk's places. Its cell has 64 Ni, and one adsorbate on one side, which is 1.04 per nm².", "search": "The learned potential PET-MAD with D3 and another learned potential proposed poses from 208 starts and 24 further moves. DFT took a few steps in 7 trials, and went on to relax 3. The search was for the whole molecule, and didn't look for its reactions, whose products may lie much lower. Starts were put in contact, so a barrier may lie between the gas and a structure here.", "known_errors": "Against 21 measured energies of atoms, CH₃, CO and NO on late transition metals, most at a higher coverage than ours, r²SCAN+rVV10 failed our check. It missed them by 0.55 eV on average (23% of their mean), always binding too strongly, and changes between like cases by 0.14 eV (38%). The other methods' errors in the energies were 20% in rev-vdW-DF2, 8% in vdW-DF2 and 8% in RPBE. For CO and NO alone r²SCAN+rVV10's error was 51%, and it put CO on another site on 4 of 5 metals where it is measured on top. Against the RPA on its own structures, on Cu, Ru, Mo and TiN, r²SCAN+rVV10 bound molecules more strongly by 0.42 eV on average (44%, in 38 cases), and atoms and radicals by 0.45 eV (12%, in 17). rev-vdW-DF2 did so by 21% and 13%. In 70 random cases, two searches that were at least as thorough as this one differed by over 0.05 eV in five (by up to 1.2 eV, or about 50%), and in a sixth only one of them found a minimum with the molecule whole. So a lower structure is missed in a few per cent or more. In 25 cases, 1.3 to 2 times the area moved the energy by 0.02 eV on average (1%), and 0.19 at most. On ten metallic faces two more held layers moved CO's and O's energies by 0.06 eV on average (2%), and by 0.13 at most.", "adsorption_energy_eV": {"r²SCAN+rVV10": -1.15, "rev-vdW-DF2": -1.05, "vdW-DF2": -0.92, "RPBE": -0.41}, "agreement": "The 4 functionals agree on the sign. They span 0.74 eV, or 64% of r²SCAN+rVV10's value.", "lower_product_from_another_start": {"about": "So in r²SCAN+rVV10 the whole adsorbate is at best metastable. The barrier to this wasn't calculated and may be high, and other products may lie lower.", "binding": "It is split into 2 × O (bonded to the surface's Ni). Within the adsorbate 1 O–O bond opened.", "energy_from_the_same_zero_eV": {"r²SCAN+rVV10": -6.18, "rev-vdW-DF2": -5.58, "vdW-DF2": -5.09, "RPBE": -4.58}}, "log10_of_the_desorption_rate_per_s": {"about": "Only an estimate, which takes the binding energy for the barrier. Its prefactor of 1e15 per second is assumed, and could be off by two or three powers of ten. Each 0.1 eV of error in the energy is about another, and r²SCAN+rVV10 mostly binds too strongly, so the true rate is probably higher, and may lie outside the range. A reaction may come first.", "150 °C": {"r²SCAN+rVV10": 1, "range_over_the_functionals": [1, 10]}, "300 °C": {"r²SCAN+rVV10": 5, "range_over_the_functionals": [5, 11]}}, "in_r²SCAN+rVV10": {"geometry": {"about": "A bond here is a distance within 0.4 Å of the sum of two covalent radii, or 0.3 Å with H.", "binding": "1 of its O is bonded to 4 Ni of the surface.", "bonds_to_the_surface": {"adsorbate O to surface Ni": {"ang": [2.03, 2.04, 2.04, 2.04], "bond_index_ICOBI": [0.2, 0.2, 0.19, 0.2]}}, "height_of_its_lowest_O_over_the_outermost_Ni_ang": 1.08, "its_most_changed_bonds_free_and_adsorbed_ang": {"O–O": [[1.205, 1.365]]}, "largest_move_in_the_slab_but_for_H_ang": {"Ni": 0.07}, "shortest_distance_to_its_periodic_images_ang": 9.8}, "parts_of_the_energy_eV": {"straining_the_slab": 0.08, "straining_the_adsorbate": 0.7, "joining_the_two_in_those_shapes": -1.93}, "rVV10's_term_within_the_whole_eV": -0.16, "bader_charges_e": {"net_on_the_adsorbate's_atoms": -0.92, "at_its_closest_bonds_before_and_after": {"adsorbate O": [0.0, -0.61], "surface Ni": [-0.01, 0.2]}}, "dipole_of_the_free_adsorbate_debye": 0.0, "work_function_clean_and_covered_eV": [5.03, 5.62], "d_band_centre_of_the_clean_site_from_the_fermi_level_eV": {"Ni": -1.71}, "moments_muB": {"free_adsorbate": 2.0, "clean_slab": 48.78, "slab_with_the_adsorbate": 49.79, "of_which_on_the_adsorbate_by_hirshfeld": 0.57, "sum_of_the_slab's_atoms'_sizes_clean_and_covered": [48.8, 49.2]}, "vibrations": {"about": "Harmonic and unscaled. The slab is fixed but for atoms bonded to the adsorbate (unless 6.5 or more times as heavy as their partner), so some modes are partly the slab's. The zero-point change is with all of it fixed. The adsorbed list has only modes with over 12% of their kinetic energy on the adsorbate. Modes against the surface are rough, and those under 100 cm⁻¹ aren't listed.", "free_per_cm": [1627], "adsorbed_per_cm": [914, 320, 320, 285, 197], "change_of_zero_point_energy_on_adsorption_eV": 0.02}, "structure": {"about": "In Å, from the slab's nearest atom, with z along the outward normal.", "cell_ang": [[9.801, 0.0, 0.0], [0.0, 9.801, 0.0], [0.0, 0.0, 22.0]], "adsorbate": ["O 1.24 -1.24 2.39", "O 1.24 -1.24 1.03"], "nearest_atoms_of_the_slab": ["Ni 0.00 0.00 0.00", "Ni 0.00 -2.48 0.00", "Ni 2.48 0.00 0.00", "Ni 2.48 -2.48 0.00", "Ni 1.24 -1.24 -1.78", "Ni -1.21 -1.24 -1.74", "Ni 1.24 1.20 -1.74", "Ni 1.24 -3.69 -1.74", "Ni 3.69 -1.24 -1.74", "Ni -2.44 -0.03 -0.07"]}}, "as_the_other_functionals_relaxed_it": {"rev-vdW-DF2": {"lattice_longer_by_percent": 0.9, "bond_from_its_O_to_Ni_ang": 2.05}, "vdW-DF2": {"lattice_longer_by_percent": 4.4, "bond_from_its_O_to_Ni_ang": 2.12}, "RPBE": {"lattice_longer_by_percent": 2.5, "bond_from_its_O_to_Ni_ang": 2.12}}, "orbital_levels_from_the_vacuum_eV": {"about": "An empty level within 1.2 eV of the vacuum is left out.", "r²SCAN+rVV10": {"free_adsorbate": {"highest_filled": -7.38, "lowest_empty": -3.94}}}, "runs_below": "They are those on the slab with its adsorbate, and any that ran out of memory. The references' had like inputs, and are left out with their warnings. The first steps were stopped after six on purpose, which the DFT code can call a failure.", "run_times": ["relaxations with a learned potential, and not DFT (66 atoms): 23 s on one shared H100.", "search for poses with the learned potential PET-MAD-S 1.6.0 and D3 (66 atoms): 324 s on 16 vCPUs (Intel Xeon).", "r²SCAN+rVV10 first steps from several poses in the DFT code, 3 runs (66 atoms): 286 to 2,557 s each on 8 vCPUs (AMD EPYC, Intel Xeon).", "r²SCAN+rVV10 relaxation, 2 runs (66 atoms): 983 to 1,561 s each on 8 vCPUs (AMD EPYC, Intel Xeon).", "run in the DFT code that needed more memory: 915 s on 8 vCPUs (AMD EPYC).", "r²SCAN+rVV10 forces at displaced structures, for vibrations, in the DFT code (66 atoms): 7,755 s on 16 vCPUs (AMD EPYC).", "r²SCAN+rVV10 single point, 2 runs (66 atoms): 1,143 to 1,579 s each on 16 vCPUs (Intel Xeon).", "rev-vdW-DF2 relaxation, 2 runs (66 atoms): 166 to 210 s each on 8 vCPUs (Intel Xeon).", "rev-vdW-DF2 single point, 2 runs (66 atoms): 133 to 170 s each on 16 vCPUs (AMD EPYC).", "vdW-DF2 relaxation, 2 runs (66 atoms): 208 to 213 s each on 8 vCPUs (Intel Xeon).", "vdW-DF2 single point, 2 runs (66 atoms): 442 to 465 s each on 16 vCPUs (Intel Xeon).", "RPBE relaxation, 2 runs (66 atoms): 149 to 187 s each on 8 vCPUs (AMD EPYC, Intel Xeon).", "RPBE single point, 2 runs (66 atoms): 229 to 277 s each on 16 vCPUs (Intel Xeon)."]}